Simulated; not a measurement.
{"formula": "In4Sn3O12", "space_group": "P1", "property": "piezoelectric response", "method": {"name": "r²SCAN, from the Berry phases and stresses of strained cells, the Born charges and the vibrations at Γ, at 0 K", "program": "dft", "known_error": "In our tests of r²SCAN on three crystals like wurtzite, d₃₃ was 2 to 20% from the measured one, and a soft crystal's coefficients, or those whose electrons' and atoms' parts largely cancel, can be much further off."}, "notes": ["The coefficients are the independent ones of one domain, in Voigt's notation, with x along a and y in the plane of a and b. e is for a held strain, and d for a free crystal.", "The values leave out spin–orbit coupling.", "The remaining notes are on the crystal's structure and ground state.", "The gap of an oxide of Zn, Cd, In or tetravalent Sn in r²SCAN is often half the real one."], "structure": {"cell": {"a": 6.184, "b": 6.242, "c": 6.273, "alpha": 99.47, "beta": 99.46, "gamma": 99.46}, "sites": [["In", "1a", 0, 0, 0], ["In", "1a", 0.0924, 0.5525, 0.2547], ["In", "1a", 0.5343, 0.2897, 0.18], ["In", "1a", 0.7058, 0.8153, 0.4666], ["Sn", "1a", 0.2558, 0.0831, 0.5444], ["Sn", "1a", 0.3968, 0.6902, 0.8627], ["Sn", "1a", 0.7922, 0.3746, 0.7243], ["O", "1a", 0.0781, 0.5859, 0.9063], ["O", "1a", 0.2159, 0.2647, 0.294], ["O", "1a", 0.3022, 0.7595, 0.5544], ["O", "1a", 0.3403, 0.0032, 0.9568], ["O", "1a", 0.4521, 0.373, 0.7511], ["O", "1a", 0.478, 0.6252, 0.1739], ["O", "1a", 0.574, 0.105, 0.4609], ["O", "1a", 0.7147, 0.7684, 0.8058], ["O", "1a", 0.8106, 0.2736, 0.0248], ["O", "1a", 0.8144, 0.4975, 0.4479], ["O", "1a", 0.9856, 0.1179, 0.6822], ["O", "1a", 0.9841, 0.8667, 0.2874]], "relaxed_in": "r²SCAN", "starting_structure": "a calculated one from the Materials Project"}, "values": {"largest_longitudinal_e_C_per_m2": 1.06, "largest_longitudinal_d_pC_per_N": 8.8, "largest_shear_d_pC_per_N": 14.8, "size_of_hydrostatic_d_pC_per_N": 2.7, "largest_longitudinal_g_mV_m_per_N": 52.2, "largest_thickness_coupling_k2_percent": 3.0, "largest_shear_thickness_coupling_k2_percent": 5.0, "largest_clamped_film_e31f_C_per_m2": 0.93, "largest_harvesting_figure_GPa": 4.9, "e_C_per_m2": {"e11": 0.2, "e12": 0.17, "e13": 0.18, "e14": -0.09, "e15": 0.0, "e16": 0.01, "e21": 0.18, "e22": -0.45, "e23": 0.35, "e24": -0.1, "e25": -0.18, "e26": 0.26, "e31": -0.09, "e32": -0.33, "e33": -0.68, "e34": 0.42, "e35": 0.14, "e36": 0.03}, "d_pC_per_N": {"d11": 0.2, "d12": 0.1, "d13": 0.7, "d14": -1.4, "d15": -0.3, "d16": 0.2, "d21": 1.9, "d22": -5.8, "d23": 4.0, "d24": -3.2, "d25": -3.4, "d26": 6.2, "d31": 2.6, "d32": 0.0, "d33": -5.1, "d34": 8.4, "d35": 2.5, "d36": -0.3}}, "ground_state": {"method": "r²SCAN", "program": "dft", "energy_above_hull_meV_per_atom": 40, "magnetic_order": "none"}, "notes_on_the_results": {"notes": ["Elastic constants, with the atoms free and no field: C₁₁ = 272, C₁₂ = 153, C₁₃ = 149, C₂₂ = 259, C₂₃ = 127, C₃₃ = 251, C₄₄ = 72.1, C₅₅ = 87.9 and C₆₆ = 82.2 GPa, among others.", "The longitudinal e is largest in size along (x, y, z) = (−0.24, −0.42, 0.88), at −1.06 C/m². Of that, −0.05 comes from the electrons with the atoms held, and −1.01 from the atoms' shifts.", "A plate's most nearly longitudinal thickness vibration has a coupling k² of up to 3.0%, with the plate's normal along (x, y, z) = (−0.20, −0.40, 0.89). Along it, the static permittivity with the cell held is 18.0, and the stiffness against stretching is 226 GPa. A shear thickness vibration's k² is up to 5.0%, with the normal along (x, y, z) = (−0.05, −0.86, 0.51). Its motion is along (x, y, z) = (−0.47, 0.46, 0.75), with an e of 0.61 C/m² in size and a stiffness at zero field of 41.1 GPa. The static permittivity along that normal is 19.1.", "In a film that its substrate holds in the plane, the transverse coefficient e₃₁,f, which is the charge on its faces for a stretch in the plane, is up to 0.93 C/m² in size, with the film's normal along (x, y, z) = (−0.14, 0.97, −0.18). With that normal, e₃₁,f is +0.93 C/m² for a stretch along (x, y, z) = (−0.51, 0.09, 0.85), against +0.34 for one across that. Of the +0.93, +0.04 comes from the electrons with the atoms held, and +0.89 from the atoms' shifts, to which the vibration at 95 cm⁻¹ (48% Sn, 34% In and 17% O, by kinetic energy) gives +1.09. The harvesting figure e₃₁,f²/ε is up to 4.9 GPa, with the normal along (x, y, z) = (−0.13, 0.98, −0.18), where the film's relative permittivity is 20.0.", "In size, the largest longitudinal d is 8.8 pC/N, along (x, y, z) = (−0.19, −0.42, 0.89). The largest voltage coefficient g of a plate with electrodes on its faces, which is d over the free crystal's permittivity, both along its normal, is 52.2 mV m/N, along (x, y, z) = (−0.21, −0.40, 0.89). The largest shear coefficient of any cut is 14.8 pC/N in size, with the field along (x, y, z) = (0.00, −0.86, 0.51), and the shear in a plane that contains the field. The hydrostatic coefficient, which is the polarisation that an equal pressure on all sides gives, is 2.7 pC/N in size."]}, "run_times": {"this_property": ["r²SCAN DFPT Γ-point phonons, permittivity and Born charges with their ground state (19 atoms, 75 k-points, further k-points of its own for the field's response): 5.1 min on 16 vCPUs (AMD EPYC).", "r²SCAN single point with Berry-phase polarisation, 13 runs (19 atoms, 6×6×6 k-mesh): 76 s to 1.8 min each on 16 vCPUs (AMD EPYC), summing to 19 min.", "Together these used 6.5 vCPU-hours."]}}